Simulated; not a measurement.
{"formula": "Ti2Rh5Au", "space_group": "Pbam", "property": "electric field gradients and quadrupole couplings", "method": {"name": "r²SCAN", "program": "dft", "known_error": "These runs use's own PAW data, which differ from the ground state's."}, "notes": ["The gradients are for atoms at rest. Vzz is the tensor's principal value of largest size. A coupling is the size of eQVzz/h, for the isotope's tabulated quadrupole moment Q (Stone, IAEA, INDC(NDS)-0833, 2021). A site's number counts its element's sites in the structure's order.", "Spin–orbit coupling is left out, which can move the gradients at and beside Au. In our tests it moved some heavy elements' by next to nothing, and Bi's in Bi₂Se₃ by over half."], "caution": "Some of these results are doubtful; see the notes after them.", "values": {"sites": {"Ti": {"Vzz_1e21_V_per_m2": -0.15, "asymmetry": 0.19, "isotope": "49Ti", "quadrupole_coupling_size_MHz": 0.903, "highest_NQR_line_MHz": 0.193}, "Rh1": {"Vzz_1e21_V_per_m2": -3.72, "asymmetry": 0.11}, "Rh2": {"Vzz_1e21_V_per_m2": -3.83, "asymmetry": 0.22}, "Rh3": {"Vzz_1e21_V_per_m2": -3.78, "asymmetry": 0.53}, "Au": {"Vzz_1e21_V_per_m2": -6.63, "asymmetry": 0.26, "Vzz_axis": "at 36° to its shortest bond (to Rh)", "isotope": "197Au", "quadrupole_coupling_size_MHz": 87.7, "highest_NQR_line_MHz": 44.4}}}, "structure": {"cell": {"a": 5.435, "b": 10.884, "c": 3.881}, "sites": [["Ti", "4g", 0.2304, 0.1318, 0], ["Rh", "2b", 0, 0, 0.5], ["Rh", "4g", 0.2485, 0.3724, 0], ["Rh", "4h", 0.0051, 0.7534, 0.5], ["Au", "2d", 0, 0.5, 0.5]], "relaxed_in": "r²SCAN", "starting_structure": "a guess, made by putting other elements into another crystal's structure, and relaxing or resizing it with learned potentials"}, "ground_state": {"method": "r²SCAN", "program": "dft", "energy_above_hull_meV_per_atom": 0, "magnetic_order": "none"}, "notes_on_the_results": {"notes": ["At Au, a coarser mesh of k-points changes the gradient by 5%.", "By Löwdin's projections in the DFT code, Au's d orbitals hold 9.51 electrons, and dxy + dx²−y² − (dxz + dyz)/2 − dz² is +0.02, with z along the axis of Vzz. These counts move charge from anions to cations, so they compare only between sites with like neighbours, and to about 0.03 electron. A positive imbalance makes Vzz more positive, but uneven p orbitals, which aren't counted, often outweigh it.", "The gradient at Au is less sure than the known error says. Those of linear gold(I) were 11 to 38% too small, and those of square-planar gold(III) up to 1.9 mm/s off, most of all where the measured one is near zero.", "At Ti, Rh1, Rh2 and Rh3, a coarser mesh of k-points may change the gradient by up to a quarter, or by 0.04 × 10²¹ V/m² where it is small."]}, "run_times": {"this_property": ["r²SCAN single point with electric field gradients (16 atoms, 800 k-points): 1.9 min on 4 vCPUs (Intel Xeon).", "r²SCAN single point with electric field gradients on a coarser k-mesh as a check (16 atoms, 420 k-points): 2.3 min on 4 vCPUs (Intel Xeon).", "r²SCAN single point (16 atoms, 420 k-points): 40 s on 16 vCPUs (Intel Xeon).", "Together these used 27 vCPU-minutes."]}}